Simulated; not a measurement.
{"formula": "YAu2Ga2", "space_group": "P4/nmm", "property": "Mössbauer parameters", "of": {"nucleus": "197Au"}, "method": {"name": "r²SCAN", "program": "dft", "known_error": "Those of linear gold(I) were 11 to 38% too small, and those of square-planar gold(III) up to 1.9 mm/s off, most of all where the measured one is near zero."}, "notes": ["Spin–orbit coupling is left out, which can move the gradients at and beside Au. In our tests it moved some heavy elements' by next to nothing, and Bi's in Bi₂Se₃ by over half.", "The line was fitted to shifts from −1.47 to +2.45 mm/s, so one outside that range may be further off."], "caution": "Some of these results are doubtful; see the notes after them.", "values": {"sites": {"Au1": {"isomer_shift_mm_per_s": null, "quadrupole_splitting_mm_per_s": -0.69, "Vzz_1e21_V_per_m2": -6.49, "asymmetry": 0, "Vzz_axis": "along c"}, "Au2": {"isomer_shift_mm_per_s": null, "quadrupole_splitting_mm_per_s": 0.12, "Vzz_1e21_V_per_m2": 1.16, "asymmetry": 0, "Vzz_axis": "along c (towards a neighbouring Ga)"}}}, "structure": {"origin_choice": 2, "cell": {"a": 4.285, "c": 10.658}, "sites": [["Y", "2c", 0.25, 0.25, 0.2468], ["Au", "2a", 0.75, 0.25, 0], ["Au", "2c", 0.25, 0.25, 0.6349], ["Ga", "2b", 0.75, 0.25, 0.5], ["Ga", "2c", 0.25, 0.25, 0.8654]], "relaxed_in": "r²SCAN", "starting_structure": "a calculated one from the Open Quantum Materials Database"}, "ground_state": {"method": "r²SCAN", "program": "dft", "energy_above_hull_meV_per_atom": 0, "magnetic_order": "none"}, "notes_on_the_results": {"notes": ["The parameters are for atoms at rest. Velocities are for the γ ray of 77.3 keV. The splitting has the sign of eQVzz, for the ground level's tabulated quadrupole moment Q of +547 mb (Stone, IAEA, INDC(NDS)-0833, 2021). A site's number counts its element's sites in the structure's order.", "At Au1 the isomer shift comes out as +2.86 mm/s.", "At Au2 the isomer shift comes out as +4.53 mm/s.", "At Au2, a coarser mesh of k-points changes the quadrupole splitting by 0.01 mm/s.", "By Löwdin's projections in the DFT code, Au1's d orbitals hold 9.59 electrons, and dxy + dx²−y² − (dxz + dyz)/2 − dz² is +0.03, with z along the axis of Vzz; Au2's d orbitals hold 9.52 electrons, and dxy + dx²−y² − (dxz + dyz)/2 − dz² is 0.00, with z along the axis of Vzz. These counts move charge from anions to cations, so they compare only between sites with like neighbours, and to about 0.03 electron. A positive imbalance makes Vzz more positive, but uneven p orbitals, which aren't counted, often outweigh it.", "The isomer shift is against a source in Pt, from the density at the nucleus by a straight line that is fitted to the measured shifts of 12 sites. It misses those by nearly a fifth of their range, so the shift isn't given as a value."]}, "run_times": {"this_property": ["r²SCAN single point with electric field gradients (10 atoms, 1,960 k-points): 2.0 min on 4 vCPUs (Intel Xeon).", "r²SCAN single point with electric field gradients on a coarser k-mesh as a check (10 atoms, 968 k-points): 30 s on 4 vCPUs (Intel Xeon).", "r²SCAN single point (10 atoms, 432 k-points): 25 s on 4 vCPUs (AMD EPYC).", "Together these used 12 vCPU-minutes."]}}